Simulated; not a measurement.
{"formula": "Pm6ReO12", "space_group": "R-3", "property": "band gap", "method": {"name": "HSE06, without phonons or spin–orbit coupling", "program": "our DFT code", "known_error": "In our one test on a magnet of a 4d or 5d metal HSE06's gap was about 2 eV wider than the measured one, and in 44 magnetic insulators of 3d metals it missed by 0.7 eV on average."}, "notes": ["Real 4f levels can lie within the gap, and absorb light below it.", "Spin–orbit coupling, which is left out, may change this gap.", "An atomic sphere holds only a third to three quarters of a 4d or 5d ion's spin.", "Coordinates of k are in the reciprocal axes of the conventional cell.", "The remaining notes are on the crystal's structure and ground state.", "Pm is calculated as trivalent, with its 4f electrons held in the core, so their moment and levels are left out. Its PAW file is pslibrary's, regenerated with an added f projector that was set by agreement with VASP.", "The ground state's values with spin–orbit coupling are our DFT code's without it, plus the changes that VASP finds in r²SCAN, since our DFT code can't add it with our PAW files that hold 4f electrons in the core.", "The magnetic orders were compared without spin–orbit coupling, which is strong on Re, and can change which is lowest.", "r²SCAN can choose the wrong magnetic order, or give one to a crystal that really has none."], "caution": "Some of these results are doubtful; see the notes after them.", "structure": {"cell": {"a": 10.067, "c": 9.623}, "sites": [["Pm", "18f", 0.0458, 0.2564, 0.6454], ["Re", "3a", 0, 0, 0], ["O", "18f", 0.0364, 0.2257, 0.4028], ["O", "18f", 0.0404, 0.1803, 0.8931]], "relaxed_in": "r²SCAN", "starting_structure": "a calculated one from the Open Quantum Materials Database"}, "values": {"band_gap_eV": 1.64, "gap_type": "direct", "valence_top_at": "zone-boundary point k = (0.5, 0, 0.5)", "conduction_bottom_at": "zone-boundary point k = (0.5, 0, 0.5)", "least_direct_gap_eV": 1.64, "band_gap_with_spin_orbit_eV": null, "sizes_of_the_largest_moments_within_atomic_spheres_μB": {"Re": 0.47}}, "ground_state": {"method": "r²SCAN", "program": "our DFT code", "energy_above_hull_meV_per_atom": 8, "band_gap_eV": 0.46, "band_gap_with_spin_orbit_eV": 0.39, "magnetic_order_without_4f_moments": "ferromagnetic", "kind_of_order_is_decided_in_this_method": false}, "notes_on_the_results": {"notes": ["Both edges belong to the majority spin.", "The valence bands are as high at a point near k = (0.01, 0, 0.24), to within 0.01 eV.", "HSE06 can hold up moments and open a false gap in a compound of a 4d or 5d metal that is really a metal, as many ruthenates and molybdates are.", "HSE06 with spin–orbit coupling isn't set up here for magnets. The change that the coupling makes in VASP's r²SCAN would leave a gap of 1.57 eV, but what it does to this partly filled shell there needn't hold in HSE06.", "The remaining notes are on the crystal's structure and ground state.", "The magnetic order is undecided, since the lowest states are too close to rank with confidence."]}, "run_times": {"this_property": ["Our DFT code, HSE06 single point with band energies (19 atoms, 28 k-points, bands at 3 k-points, spin-polarised): 3.6 min on 16 vCPUs (Intel Xeon)."]}}